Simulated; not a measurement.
{"material": "amorphous SiO₂/largely crystalline HfO₂ with an oxide layer of 50% Al and 50% Na", "family": "dipole layers between amorphous silica and largely crystalline hafnia", "design": {"dopant": "Na", "codopant": "Al", "share": 50}, "added_cations_1e14_per_cm2": {"Al": 3.63, "Na": 3.63}, "method": "Learned potentials made this structure. NEP89 quenched the two films, and PET-MAD relaxed them, and then, with every mass set to 25 u, melted the middle of the stack at 5000 K, held it at 3200 K for 4.5 ps, cooled it to 1400 K in 9 ps and then to 100 K, and relaxed it. r²SCAN at 500 eV (PAW, Γ point, dipole correction) then relaxed it for up to 12 steps, towards 0.12 eV/Å. Atoms tagged 0 stayed where the potentials put them, and those tagged 2 moved as one body. The undoped stacks' and crystalline oxides' values were calculated beforehand in the DFT code, with the same PAW files. A threshold shift is the vacuum step of a blank, which is the same stack with a layer of HfO₂, less this stack's.", "check_against_measurements": "This method missed its check: for six elements, differences between mean shifts were 0.32 V off, where 0.25 was allowed and predicting no change gives 0.44. That supports a large change's direction, and not its size. The other quantities are unchecked. Measured with Al alone, in other stacks: +40 mV for each 10¹⁴/cm² (Suarez-Segovia et al., IEEE Electron Device Letters), and +0.12 V for 0.56 nm of its oxide (Zheng et al., IEEE Transactions on Electron Devices, 2022). No measured shift was compared for Na.", "limits": "There is no silicon channel, gate metal or fixed charge, and the layer was put at the interface by hand. The potentials have no explicit long-range electrostatics. PET-MAD's energies favour large dipoles more than r²SCAN's do, so it probably exaggerates differences between layers. The slab's free faces can set its gap. The melt's height is fixed by an assumed volume for each oxide, which the added thickness mostly repeats.", "note": "This is one small glass. Its step scatters from glass to glass by 0.6 to 1.2 V, depending on the layer, so only the mean of many is a prediction. A state's shares are as the DFT code divides it among the atoms, and another division would give other shares.", "zero_of_the_shifts": "The blank only adds HfO₂ to HfO₂, which should shift nothing, yet its vacuum step lies 0.26 ± 0.05 V from that of the stack with no layer, for an unknown cause. So the zero of these shifts is unsure by about that much, and those from the blank were mostly more negative than the measured ones.", "threshold_shift_of_all_cells_V": {"mean": -0.811, "standard_error": 0.077, "cells": 125, "mean_from_the_stack_with_no_layer": -0.545}, "r2SCAN": {"vacuum_step_hafnia_less_silica_eV": -1.174, "slab_gap_eV": 2.962, "highest_filled_state_shares": {"O": 0.93, "Si": 0.07, "Hf": 0.0, "Al": 0.0, "Na": 0.0}, "lowest_empty_state_shares": {"O": 0.4, "Si": 0.0, "Hf": 0.6, "Al": 0.0, "Na": 0.0}, "threshold_shift_V": 0.223, "largest_force_left_eV_per_angstrom": 0.109, "dopants": {"Al": {"effective_coordination_number": 4.17, "oxygen_bond_angstrom": 1.792, "share_of_its_oxygens_on_Si": 0.21, "share_of_its_oxygens_on_Hf": 0.79}, "Na": {"effective_coordination_number": 3.83, "oxygen_bond_angstrom": 2.43, "share_of_its_oxygens_on_Si": 0.62, "share_of_its_oxygens_on_Hf": 0.44}}, "Si_O_Si_bridges": 45, "oxygens_on_one_Si": 6, "O_O_bonds": 0}, "structure_from_the_learned_potentials": {"cell_angstrom": [10.5, 10.5, 28.0], "elements": "O O O O Si O O Si O O O Si O O Si O O Si O O O O O O O O O O Si O Si O Si O O Si O Si O O O O Si O Si O O Si O O Si Si Si O O Si O O O O O Si Si O Si Si O Si Si Si O O O O O O O O O O Hf Hf Hf Hf Hf O Hf O O Hf Hf O O O O O O O O Hf O O O Hf Hf O Hf O O Hf Hf O Hf O O Hf O O O O O O Hf O O Hf Hf Hf O O Hf Hf Hf O Hf O O O O O O O O O O O Al O O O O O Al Na Al O Al Na Na Na", "tags": "0100001010110000100011001011011001110111011010101010100011111110001101102121212122212111221212222211221212211112222121111221121121112222111112211111111111111111", "positions_angstrom": [[1.927, 1.31, 7.486], [6.66, 10.233, 11.556], [3.949, 4.829, 5.715], [0.362, 1.265, 5.365], [1.901, 1.433, 5.853], [4.692, 8.739, 5.231], [6.608, 6.46, 12.007], [2.369, 4.428, 5.845], [0.984, 1.579, 12.058], [0.579, 6.617, 7.289], [0.21, 6.662, 11.929], [5.129, 6.693, 12.614], [9.398, 4.539, 7.066], [5.057, 4.369, 7.916], [8.849, 8.543, 5.911], [2.846, 0.21, 5.339], [1.058, 9.446, 11.843], [0.757, 1.27, 8.603], [10.086, 7.746, 5.19], [2.122, 8.178, 5.71], [9.223, 0.007, 12.01], [8.706, 5.232, 10.999], [7.41, 8.107, 5.278], [7.438, 3.297, 8.291], [5.239, 3.055, 10.144], [5.612, 6.641, 6.525], [4.769, 7.877, 9.299], [2.249, 8.024, 9.991], [5.364, 5.053, 6.485], [0.466, 4.066, 11.717], [4.385, 2.752, 11.501], [6.166, 9.104, 7.349], [8.04, 3.655, 6.814], [2.856, 3.214, 11.065], [0.307, 5.241, 9.419], [8.765, 8.519, 9.087], [9.86, 1.13, 7.798], [0.244, 0.197, 12.511], [4.387, 1.15, 11.716], [0.817, 2.549, 9.564], [2.357, 2.89, 5.292], [8.299, 9.991, 9.533], [7.436, 6.133, 10.651], [6.804, 4.389, 6.004], [1.263, 2.819, 11.096], [1.598, 4.3, 7.301], [4.132, 9.237, 11.409], [5.981, 8.136, 6.041], [7.944, 1.958, 10.657], [1.528, 5.65, 5.09], [5.173, 10.433, 11.014], [9.491, 1.085, 6.211], [6.143, 3.871, 9.084], [8.904, 10.156, 5.759], [3.611, 9.394, 7.537], [0.962, 7.053, 5.772], [4.747, 5.769, 13.9], [10.235, 8.254, 9.687], [7.784, 7.455, 9.809], [1.089, 10.448, 9.478], [6.436, 5.287, 9.747], [8.048, 0.432, 10.898], [3.738, 7.931, 10.555], [8.875, 8.168, 7.485], [4.966, 9.235, 8.428], [0.256, 5.11, 7.804], [4.0, 6.585, 11.424], [10.324, 5.446, 11.038], [3.306, 9.262, 5.937], [0.998, 9.026, 10.276], [5.159, 0.01, 9.385], [8.444, 2.309, 5.991], [2.602, 6.602, 22.848], [7.62, 5.287, 17.259], [2.598, 1.353, 22.851], [10.006, 8.712, 15.815], [6.099, 9.043, 22.906], [9.56, 5.319, 19.137], [4.346, 1.393, 20.896], [4.409, 0.645, 17.344], [9.6, 5.231, 21.376], [4.35, 2.646, 22.48], [0.851, 7.895, 22.478], [9.685, 3.996, 17.299], [7.848, 7.896, 22.478], [4.82, 3.376, 12.885], [0.864, 6.55, 18.769], [9.6, 0.147, 19.231], [7.849, 1.395, 20.896], [0.85, 2.645, 22.479], [0.865, 1.475, 18.692], [2.6, 9.043, 22.91], [0.778, 10.473, 17.22], [0.851, 4.117, 21.09], [0.846, 1.394, 20.894], [2.6, 3.794, 22.908], [9.598, 6.6, 22.848], [7.847, 6.645, 20.893], [4.656, 8.654, 18.365], [2.949, 9.612, 17.579], [6.098, 6.602, 22.848], [9.6, 3.791, 22.901], [0.433, 0.193, 14.091], [2.602, 10.481, 21.381], [9.344, 9.358, 17.551], [6.099, 1.353, 22.851], [6.099, 5.232, 21.377], [9.728, 2.672, 18.952], [9.755, 7.79, 18.719], [7.907, 6.593, 18.776], [4.509, 1.968, 18.866], [7.849, 9.368, 21.09], [6.1, 10.482, 21.38], [9.6, 9.04, 22.902], [6.1, 3.793, 22.905], [7.96, 1.643, 18.785], [4.347, 6.643, 20.891], [6.04, 5.877, 19.24], [7.338, 6.692, 14.895], [2.562, 2.657, 18.765], [6.175, 4.1, 15.475], [4.349, 4.116, 21.091], [4.349, 7.894, 22.478], [7.944, 2.865, 17.136], [4.485, 6.373, 16.753], [7.85, 2.646, 22.479], [6.098, 9.822, 17.486], [5.524, 7.309, 15.27], [4.35, 9.366, 21.092], [6.335, 2.915, 18.981], [2.54, 4.01, 17.162], [4.238, 6.71, 18.671], [9.601, 10.481, 21.378], [0.853, 9.368, 21.092], [2.6, 5.231, 21.378], [7.849, 4.118, 21.089], [2.27, 7.85, 18.301], [9.305, 4.458, 15.346], [6.158, 0.382, 19.282], [2.669, 5.416, 19.16], [2.485, 0.154, 19.258], [9.6, 1.349, 22.851], [0.849, 6.642, 20.894], [3.119, 3.832, 15.282], [4.554, 3.641, 17.589], [5.114, 8.072, 13.434], [0.841, 9.8, 15.486], [7.891, 0.262, 17.224], [0.908, 5.349, 17.177], [2.524, 9.383, 15.643], [0.831, 2.794, 16.95], [7.442, 8.258, 17.764], [6.36, 3.827, 17.338], [9.358, 7.577, 13.611], [4.661, 4.097, 14.468], [5.526, 9.215, 15.725], [7.697, 5.086, 15.411], [0.634, 3.78, 14.126], [4.004, 9.968, 13.944], [3.069, 4.884, 9.368]]}, "structure_after_r2SCAN": {"cell_angstrom": [10.5, 10.5, 28.0], "elements": "O O O O Si O O Si O O O Si O O Si O O Si O O O O O O O O O O Si O Si O Si O O Si O Si O O O O Si O Si O O Si O O Si Si Si O O Si O O O O O Si Si O Si Si O Si Si Si O O O O O O O O O O Hf Hf Hf Hf Hf O Hf O O Hf Hf O O O O O O O O Hf O O O Hf Hf O Hf O O Hf Hf O Hf O O Hf O O O O O O Hf O O Hf Hf Hf O O Hf Hf Hf O Hf O O O O O O O O O O O Al O O O O O Al Na Al O Al Na Na Na", "tags": "0100001010110000100011001011011001110111011010101010100011111110001101102121212122212111221212222211221212211112222121111221121121112222111112211111111111111111", "positions_angstrom": [[1.927, 1.31, 7.486], [6.624, 10.041, 11.544], [3.949, 4.829, 5.715], [0.362, 1.265, 5.365], [1.901, 1.433, 5.853], [4.692, 8.739, 5.231], [6.598, 6.628, 11.932], [2.369, 4.428, 5.845], [1.065, 1.43, 12.041], [0.579, 6.617, 7.289], [0.468, 6.426, 12.062], [5.14, 6.803, 12.586], [9.398, 4.539, 7.066], [5.057, 4.369, 7.916], [8.849, 8.543, 5.911], [2.846, 0.21, 5.339], [0.818, 9.342, 11.827], [0.757, 1.27, 8.603], [10.086, 7.746, 5.19], [2.122, 8.178, 5.71], [9.136, 0.249, 11.968], [8.761, 5.428, 11.05], [7.41, 8.107, 5.278], [7.438, 3.297, 8.291], [5.018, 3.059, 10.038], [5.612, 6.641, 6.525], [4.732, 7.886, 9.302], [2.181, 8.026, 9.976], [5.364, 5.053, 6.485], [0.332, 3.91, 11.69], [4.439, 2.752, 11.539], [6.166, 9.104, 7.349], [8.04, 3.655, 6.814], [2.85, 3.201, 11.305], [0.298, 5.194, 9.421], [8.708, 8.504, 9.075], [9.86, 1.13, 7.798], [0.152, 0.172, 12.504], [4.481, 1.154, 11.773], [0.976, 2.514, 9.592], [2.357, 2.89, 5.292], [8.296, 9.985, 9.54], [7.415, 6.171, 10.626], [6.804, 4.389, 6.004], [1.289, 2.737, 11.183], [1.598, 4.3, 7.301], [4.032, 9.278, 11.364], [5.981, 8.136, 6.041], [7.433, 1.872, 10.583], [1.528, 5.65, 5.09], [5.158, 10.406, 11.007], [9.491, 1.085, 6.211], [6.124, 3.802, 9.103], [8.904, 10.156, 5.759], [3.611, 9.394, 7.537], [0.962, 7.053, 5.772], [4.933, 5.836, 13.873], [10.141, 8.152, 9.734], [7.663, 7.422, 9.652], [0.996, 10.4, 9.446], [6.469, 5.143, 9.872], [7.897, 0.426, 10.874], [3.672, 7.938, 10.538], [8.875, 8.168, 7.485], [4.966, 9.235, 8.428], [0.256, 5.11, 7.804], [3.956, 6.646, 11.474], [10.38, 5.38, 11.053], [3.306, 9.262, 5.937], [0.905, 8.986, 10.252], [5.148, 0.017, 9.379], [8.444, 2.309, 5.991], [2.956, 6.726, 22.768], [7.895, 5.41, 17.17], [2.952, 1.477, 22.771], [10.412, 8.643, 15.905], [6.454, 9.166, 22.826], [9.914, 5.416, 19.02], [4.701, 1.516, 20.816], [4.762, 0.745, 17.245], [9.955, 5.355, 21.296], [4.704, 2.769, 22.4], [1.205, 8.018, 22.398], [10.054, 4.106, 17.184], [8.203, 8.019, 22.398], [5.053, 3.428, 12.828], [1.211, 6.668, 18.677], [9.956, 0.262, 19.171], [8.203, 1.519, 20.816], [1.204, 2.768, 22.399], [1.211, 1.6, 18.612], [2.955, 9.166, 22.83], [1.09, 10.588, 17.144], [1.206, 4.24, 21.01], [1.2, 1.517, 20.814], [2.955, 3.918, 22.828], [9.953, 6.723, 22.768], [8.201, 6.768, 20.814], [4.99, 8.768, 18.281], [3.278, 9.734, 17.48], [6.452, 6.725, 22.768], [9.954, 3.914, 22.822], [0.348, 0.071, 14.078], [2.957, 10.605, 21.301], [9.684, 9.436, 17.547], [6.454, 1.476, 22.771], [6.454, 5.355, 21.297], [10.069, 2.784, 18.869], [10.088, 7.895, 18.738], [8.25, 6.68, 18.702], [4.859, 2.059, 18.776], [8.204, 9.492, 21.01], [6.454, 10.605, 21.301], [9.955, 9.163, 22.822], [6.455, 3.917, 22.825], [8.314, 1.758, 18.688], [4.702, 6.766, 20.811], [6.38, 5.992, 19.179], [7.587, 6.808, 14.779], [2.923, 2.769, 18.704], [6.504, 4.19, 15.377], [4.704, 4.239, 21.011], [4.704, 8.017, 22.398], [8.304, 2.982, 17.034], [4.781, 6.456, 16.699], [8.205, 2.769, 22.399], [6.451, 9.915, 17.406], [5.768, 7.396, 15.184], [4.704, 9.49, 21.012], [6.693, 3.02, 18.892], [2.89, 4.123, 17.099], [4.58, 6.839, 18.611], [9.956, 10.604, 21.299], [1.208, 9.491, 21.012], [2.955, 5.354, 21.298], [8.204, 4.241, 21.009], [2.607, 7.968, 18.201], [9.648, 4.708, 15.278], [6.502, 0.488, 19.197], [3.005, 5.54, 19.089], [2.841, 0.267, 19.166], [9.954, 1.472, 22.771], [1.203, 6.766, 20.814], [3.436, 3.92, 15.232], [4.908, 3.724, 17.502], [5.128, 8.167, 13.431], [1.102, 9.849, 15.439], [8.25, 0.354, 17.151], [1.273, 5.474, 17.076], [2.813, 9.55, 15.542], [1.185, 2.905, 16.902], [7.791, 8.366, 17.744], [6.704, 3.92, 17.247], [9.658, 7.628, 13.686], [4.968, 4.164, 14.409], [5.87, 9.295, 15.655], [7.997, 5.224, 15.335], [1.035, 4.858, 13.849], [4.38, 10.193, 13.99], [3.053, 4.185, 9.146]]}, "run_times": ["melt and quench of 2 cells with the learned potential PET-MAD, 64 runs (160 atoms): 2,497 to 6,176 s each on 4 vCPUs (AMD EPYC, Intel Xeon).", "r²SCAN relaxation, 125 runs (160 atoms): 102 to 936 s each on 16 vCPUs (AMD EPYC, Intel Xeon).", "HSE06 single point, 4 runs (160 atoms): 386 to 855 s each on 16 vCPUs (AMD EPYC, Intel Xeon)."]}